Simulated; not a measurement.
{"formula": "Ho2Co7B3", "space_group": "P6/mmm", "property": "magnetic ground state among collinear orders", "method": {"name": "r²SCAN", "program": "our DFT code", "known_error": "On metals of V to Ni other than oxides and halides in our tests, it told rightly whether a magnet has a net moment or is an antiferromagnet in 82 of 96, made strong magnets' net moments 14% too large on average, and gave moments to 13 of 22 that have no magnetic order. Its competing phases and elements may have used any of our builds. Put on one zero, their energies agreed within 0.13 meV per atom in nine of ten, but about one magnetic run in fifty ended in another state."}, "notes": ["The moments are spins alone, and a site's is that within a sphere whose radius is about 0.4 of its atom's shortest bond.", "A label such as Ho1 counts that element's sites, in the structure's order.", "Moments that are too large can reverse the polarisation's sign, as they do in iron.", "Ho is calculated as trivalent, with its 4f electrons held in the core, so their moment and levels are left out. Its PAW file is pslibrary's, regenerated with an added f projector that was set by agreement with VASP.", "r²SCAN puts the magnetic metals Cr, Fe and Co too low in energy beside many of their compounds, so one that has been made can seem unstable, most of all where that element is among its competing phases.", "In our tests r²SCAN made most magnetic metals' net moments too large, a few by over half. A weak moment can be several times too large, and even a large one may not be real."], "caution": "Some of these results are doubtful; see the notes after them.", "values": {"magnetic_order_without_4f_moments": "ferromagnetic", "kind_of_order_is_decided_in_this_method": true, "net_moment_without_4f_moments_μB_per_formula_unit": 5.66, "magnetisation_without_4f_moments_T": 0.48, "site_moments_without_4f_moments_μB": {"Ho1": -0.22, "Ho2": -0.03, "Ho3": -0.12, "Co1": 1.95, "Co2": 1.35, "Co3": 0.22, "B2": -0.03}, "list_of_orders": [{"order": "parallel spins with another filling of the orbitals", "energy_meV_per_magnetic_atom": -6.5}, {"order": "parallel spins", "energy_meV_per_magnetic_atom": 0}, {"order": "spins opposed in none of the Co1–Co2 pairs at 2.41 Å and all of the Co2–Co2 pairs at 8.74 Å", "energy_meV_per_magnetic_atom": 4.3}, {"order": "spins opposed in all of the Co1–Co2 pairs at 2.41 Å and none of the Co2–Co2 pairs at 8.74 Å (1.1 μB on Co)", "energy_meV_per_magnetic_atom": 216}]}, "structure": {"cell": {"a": 5.006, "c": 12.581}, "sites": [["Ho", "1a", 0, 0, 0], ["Ho", "1b", 0, 0, 0.5], ["Ho", "2e", 0, 0, 0.2638], ["Co", "2c", "1/3", "2/3", 0], ["Co", "6i", 0.5, 0, 0.1533], ["Co", "6i", 0.5, 0, 0.385], ["B", "2d", "1/3", "2/3", 0.5], ["B", "4h", "1/3", "2/3", 0.2706]], "relaxed_in": "r²SCAN", "starting_structure": "a calculated one from the Materials Project"}, "ground_state": {"method": "r²SCAN", "program": "our DFT code", "energy_above_hull_meV_per_atom": 30}, "notes_on_the_results": {"notes": ["By their coarse meshes of k-points, the list's energies can be several meV off.", "The polarisation is averaged over about 0.1 eV, and is negative since it favours the minority spin.", "This is the lowest state found from 28 collinear starts. The list's distances and energies, per magnetic atom, are from rougher runs with fewer k-points, on the structure relaxed from parallel spins. With the two compared states relaxed and with the full k-points, the best other state lies 4.2 meV per magnetic atom higher. The list leaves out further states, from +60 up. The atoms that count as magnetic here are 4/7 of the Co."]}}